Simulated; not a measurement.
{"formula": "BaVS3", "space_group": "Cc", "property": "electric field gradients and quadrupole couplings", "method": {"name": "r²SCAN", "program": "dft", "known_error": "In our tests on 74 crystals, none a known magnet or with a U, 83 quadrupole couplings lay typically 10% from the measured ones, but small ones can be far off, and in four salts with nearly degenerate d orbitals Fe's Mössbauer splittings were mostly 1.6 to 3 times too large."}, "notes": ["The gradients are for atoms at rest. Vzz is the tensor's principal value of largest size. A coupling is the size of eQVzz/h, for the isotope's tabulated quadrupole moment Q (Stone, IAEA, INDC(NDS)-0833, 2021). A site's number counts its element's sites in the structure's order.", "The gradients are those of the magnetic state, whose order, uneven filling of the orbitals or slight distortion can give a site a gradient or an asymmetry that the structure's symmetry forbids. Where it makes a site's atoms differ, the largest is given. An NQR line leaves out the hyperfine field of that order, which would split it.", "The remaining notes are on the crystal's structure and ground state.", "r²SCAN can choose the wrong magnetic order, or give one to a crystal that really has none."], "caution": "Some of these results are doubtful; see the notes after them.", "values": {"sites": {"Ba": {"Vzz_1e21_V_per_m2": -3.26, "asymmetry": 0.66, "isotope": "137Ba", "quadrupole_coupling_size_MHz": 18.6, "highest_NQR_line_MHz": 9.97}, "V": {"Vzz_1e21_V_per_m2": 8.9, "asymmetry": 0.16, "Vzz_axis": "towards a neighbouring S", "isotope": "51V", "quadrupole_coupling_size_MHz": 11.2, "highest_NQR_line_MHz": 2.39}, "S1": {"Vzz_1e21_V_per_m2": 1.16, "asymmetry": 0.96, "isotope": "33S", "quadrupole_coupling_size_MHz": 1.95, "highest_NQR_line_MHz": 1.12}, "S2": {"Vzz_1e21_V_per_m2": -3.56, "asymmetry": 0.27, "isotope": "33S", "quadrupole_coupling_size_MHz": 5.98, "highest_NQR_line_MHz": 3.02}, "S3": {"Vzz_1e21_V_per_m2": -3.68, "asymmetry": 0.27, "isotope": "33S", "quadrupole_coupling_size_MHz": 6.18, "highest_NQR_line_MHz": 3.13}}}, "structure": {"cell": {"a": 6.882, "b": 11.82, "c": 5.922, "beta": 99.84}, "sites": [["Ba", "4a", 0, 0.1703, 0], ["V", "4a", 0.0161, 0.457, 0.6855], ["S", "4a", 0.017, 0.2975, 0.5146], ["S", "4a", 0.2461, 0.4381, 0.0302], ["S", "4a", 0.2834, 0.0593, 0.4337]], "relaxed_in": "r²SCAN", "starting_structure": "a calculated one from the Open Quantum Materials Database"}, "ground_state": {"method": "r²SCAN", "program": "dft", "energy_above_hull_meV_per_atom": 6, "magnetic_order": "ferromagnetic", "kind_of_order_is_decided_in_this_method": false}, "notes_on_the_results": {"notes": ["By Löwdin's projections, V's d orbitals hold 3.69 electrons, and dxy + dx²−y² − (dxz + dyz)/2 − dz² is +0.41, with z along the axis of Vzz. These counts move charge from anions to cations, so they compare only between sites with like neighbours, and to about 0.03 electron. A positive imbalance makes Vzz more positive, but uneven p orbitals, which aren't counted, often outweigh it.", "Where the asymmetry is near 1, Vzz's sign and axis say little.", "The remaining notes are on the crystal's structure and ground state.", "The magnetic order is undecided, since the lowest states are too close to rank with confidence.", "The gap depends on the order: in r²SCAN and on the same k-points, another state, with opposed spins and no net moment, has a gap that is 0.11 eV wider.", "Without a U, the gap in r²SCAN of a compound with moments on an open d shell can be several times too narrow."]}, "run_times": {"this_property": ["r²SCAN single point with electric field gradients (10 atoms, 192 k-points, spin-polarised): 25 s on 16 vCPUs (AMD EPYC).", "r²SCAN single point (10 atoms, 192 k-points, spin-polarised): 35 s on 16 vCPUs (AMD EPYC).", "Together these used 16 vCPU-minutes."]}}